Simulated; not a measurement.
{"title": "A matched pair for the selective deposition of GeSn: SnCl₄, with no inhibitor, on bare Si and on Si₃N₄", "precursor": "SnCl₄ [tin tetrachloride]", "series": ["Selective deposition: each precursor, with no inhibitor, on two surfaces. The first is bare Si(100), with buckled dimers (p(2×2)), and the second is amorphous Si₃N₄ with 4.3 NH₂ and 4.3 NH per nm²", "Selective deposition: SnCl₄ [tin tetrachloride], with no inhibitor, on two surfaces. The first is bare Si(100), with buckled dimers (p(2×2)), and the second is each member in turn"], "method": "Plane-wave PAW DFT, on periodic slabs. Learned potentials quenched any glass and proposed the poses and paths, and r²SCAN+rVV10 refined the lowest, so it gives the structures, bond lengths and charges. The other functionals' energies are single points on those structures, with hybrids only where the slab has a gap. A lower pose or path may exist, and only a few sorts of first reaction were searched.", "known_errors": "Such calculations failed our test of whether they predict a measured selectivity. A kinetic rule, which we fixed beforehand, turned their energies into a call of growth on one surface, on the other, or with no selectivity. It was right for 22 of 50 published cases (44%), where always saying “no selectivity” is right for 25. Of the 25 selective cases it got 6 and had 3 backwards, and it called 9 of the other 25 selective. Where all the functionals agreed it was right for 19 of 38. On 24 further cases it got 11, as does that same guess. This tests the slabs, the energies and that rule together, and says nothing of any one energy's accuracy. The simpler comparisons of rates that are given here weren't tested themselves, and neither they nor the methods' agreement should be read as a forecast of whether or where a film grows. Each surface is one small, ideal patch, which is taken to stay as it is. A rate is that of the most reactive site that was found, however scarce, so a face with few such sites can seem as reactive as one with many. Steps, grain boundaries, dirt, later reactions, the precursor's decomposition in the gas and the growth of nuclei are left out, so a ratio of first steps' rates isn't a film's selectivity. This method's transition states missed our check against measurements: r²SCAN+rVV10 put 18 of 19, mostly of small molecules on silicon and metals, lower against the gas than experiments do, and was off by 0.38 eV on average (76% of their mean size, or 3.7 decades in a rate at 250 °C), and rev-vdW-DF2 by 0.30 eV (59%). A second check judged r²SCAN+rVV10's mean errors by pass marks that we fixed beforehand. Its measurements are mostly of small molecules, and its desorptions mostly of weakly bound ones, near 200 K. The 55 free-energy barriers to desorption from metals were 22% off, mostly too high, which passes, but is no better than guessing one value for all (rev-vdW-DF2 was 30% off, mostly too low, and misses). Without Au and Ag r²SCAN+rVV10's error is 32%, which would miss. The 31 on bare oxides and graphite were 18% off, which passes (rev-vdW-DF2 was 29% off, and misses). The 20 prefactors of desorption were 1.5 decades off, mostly too high, which only just passes, but is no better than guessing one value for all. The 16 free-energy barriers to a first reaction on metals were 26% off, mostly too low, which misses (rev-vdW-DF2 was 26% off, mostly too low, and misses). The 14 free-energy barriers to a layer's decomposition on metals were 51% off, mostly too high, which misses, and is no better than guessing one value for all (rev-vdW-DF2 was 50% off, and misses). The worst was four times too high, in a perfect layer that left its fragments no free site, and 3 more layers gave no value. The 10 chances that a precursor reacts at a collision were 4.2 decades off, too high in 8, which misses, and is no better than guessing one value for all (rev-vdW-DF2 was 4.0 decades off, too high in 8, and misses). About half of those references are our estimates from the dose that saturates a face, whereas the calculation is for its best site. The 12 chances that H₂ or CH₄ reacts at a collision with a metal were 1.6 decades off, too high in 12, which passes (rev-vdW-DF2 was 1.0 decades off, too high in 10, and passes). The 43 full layers' densities were 27% off, which misses. On metals the outcome was right for 42 of 43 molecules that react on heating, and 18 of 27 that leave whole, which misses. Another 5 of its slowest cases hadn't ended. No rate was checked for a precursor of Mo, Ru or Hf, on a native oxide, or for any precursor on a layer. The Si₃N₄ slab isn't in its lowest form. The values here count from the slab as it was prepared, unless they say otherwise.", "definitions": "Energies are electronic ones, in eV, with no zero-point term. A binding energy, a top and a reaction energy count from the surface and the molecule apart, and are negative where they lie lower. A reaction's top is its highest saddle, or what stands in for one, and its products may lie higher still. Its barrier is that top above the whole molecule's bound state, as it's given. No barrier was searched between that state and the gas or a path's start, so the desorption barrier is taken as the binding's size. A reaction's values are those of the site where its path was followed, and its product may lie lower at another. A table of the fastest reaction's rates takes each method's own fastest at each temperature. A star marks what is bound to the surface, and ·H a molecule or ligand that has taken up a hydrogen.", "rates": {"about": "Rates are by transition-state theory, from each named method's energies on r²SCAN+rVV10's structures, with a value for each temperature. The spread is the range of the methods' logarithms. rev-vdW-DF2 and optB88-vdW are close kin, so their agreement shows little. Gases are ideal, with their translation, rigid rotation, symmetry number and spin. Calculated vibrations are r²SCAN+rVV10's harmonic ones, of the whole molecule and of the surface's light atoms that it engages. A small imaginary one counts as real, and any under 50 cm⁻¹ is raised to that. Every site is taken to cover 0.2 nm², to match the calculated one, to ignore its neighbours and to trap each molecule that strikes it while it's empty. Desorption follows from that by detailed balance. “At once” marks a constant over kT/h, about 10¹³ s⁻¹, where this theory fails and no spread is given. A reaction's rate is how fast an unreacted site is converted for good, if that were its only reaction. A product can fall back until its by-product leaves, or until a further step uses it up, which is assumed to take a second. Only the time that a site spends unreacted is counted, so a rate can exceed that step's. A reaction with no barrier, whose product lies below the bound molecule, is taken straight from the gas, with no wait as that molecule, so its rate is an upper limit. The rate includes the wait for a molecule, so it can't exceed the collisions, and methods that all reach that limit may still differ on the barrier. Tunnelling, other conformers and a weakly bound molecule's free gliding are left out, so the spread isn't the whole error. These are single steps on an ideal face, and not rates of growth.", "celsius": [250, 400, 550], "pressures_Pa": {"precursor": 10}}, "surfaces": {"bare Si": {"is": "bare Si(100), with buckled dimers (p(2×2))", "note": "The p(2×2) buckling stands in for the real face's closely related c(4×2).", "slab's_band_edges_from_the_vacuum_eV": {"r²SCAN+rVV10": {"highest_filled": -5.35, "lowest_empty": -4.9}, "HSE06-D3(BJ)": {"highest_filled": -5.51, "lowest_empty": -4.7}}}, "Si₃N₄": {"is": "amorphous Si₃N₄ with 4.3 NH₂ and 4.3 NH per nm²", "note": "This is one patch of 1.2 nm² of one glass, whose sites differ from each other and from other patches'. Its top has tetrahedra that share an edge, which may be unusually reactive.", "slab's_band_edges_from_the_vacuum_eV": {"r²SCAN+rVV10": {"highest_filled": -4.53, "lowest_empty": -0.76}, "HSE06-D3(BJ)": {"highest_filled": -5.15, "lowest_empty": -0.75}}}}, "precursor_on_the_clean_surfaces": {"bare Si": {"cell": "1.18 nm², 72 atoms before the gas, 2×2 k-points and 510 eV", "doubts": ["Some of these results are doubtful; see the notes after them."], "whole_molecule": {"held_by": "1 bond between its Cl and the face's Si", "shortest_distances_Å": {"its Cl to the face's Si": 2.45}, "its_most_stretched_bond": "Sn–Cl, by 6%", "binding_energy_eV": {"r²SCAN+rVV10": -0.48, "rev-vdW-DF2": -0.58, "optB88-vdW": -0.73, "HSE06-D3(BJ)": -0.62, "spread": "0.25 eV (52%)"}, "vibrations": "calculated", "desorption": {"log10_prefactor_per_second_at_400_C": 15.3, "log10_rate_constant_per_second": {"r²SCAN+rVV10": [12.1, 12.8, "at once"], "rev-vdW-DF2": [11.0, 12.0, 12.6], "optB88-vdW": [9.6, 10.9, 11.7], "HSE06-D3(BJ)": [10.6, 11.7, 12.3], "spread": [2.5, 1.9, null]}}}, "fastest_reaction_by_r²SCAN+rVV10_at_400_C": {"equation": "SnCl₄ → SnCl₃* + Cl*", "doubts": ["Some of these results are doubtful; see the notes after them."], "sort": "scission of its Sn–Cl bond", "reaction_energy_eV": {"r²SCAN+rVV10": -3.25, "rev-vdW-DF2": -3.23, "optB88-vdW": -3.43, "HSE06-D3(BJ)": -3.45, "spread": "0.22 eV (7%)"}, "vibrations": "calculated", "notes_on_the_results": {"doubts": ["No barrier was found on the path to its product, so its rate is an upper limit."]}}, "log10_rate_of_the_fastest_reaction_per_site_per_second": {"r²SCAN+rVV10": [4.2], "rev-vdW-DF2": [4.2], "optB88-vdW": [4.2], "HSE06-D3(BJ)": [4.2]}, "notes_on_the_results": {"doubts": ["The search for poses also met a reacted state (SnCl₄ → SnCl₂* + Cl* + Cl*) at about -5.5 eV in r²SCAN+rVV10, below the bound molecule and every product on the surface that is given. No path to it is given, so the molecule may be held more firmly than these values and rates suggest."]}}, "Si₃N₄": {"cell": "1.16 nm², 105 atoms before the gas, 1×1 k-points and 510 eV", "whole_molecule": {"held_by": "2 bonds between its Sn and the face's N and 3 hydrogen bonds between its Cl and the face's H", "shortest_distances_Å": {"its Sn to the face's N": 2.27, "its Cl to the face's H": 2.48}, "its_most_stretched_bond": "Sn–Cl, by 6%", "bader_charge_of_the_bound_molecule_e": -0.33, "binding_energy_eV": {"r²SCAN+rVV10": -1.61, "rev-vdW-DF2": -1.39, "optB88-vdW": -1.59, "HSE06-D3(BJ)": -1.71, "ωB97M-V": -1.56, "spread": "0.32 eV (20%)"}, "vibrations": "calculated", "desorption": {"log10_prefactor_per_second_at_400_C": 17.7, "log10_rate_constant_per_second": {"r²SCAN+rVV10": [3.5, 6.7, 8.7], "rev-vdW-DF2": [5.7, 8.4, 10.1], "optB88-vdW": [3.8, 6.9, 8.9], "HSE06-D3(BJ)": [2.6, 6.0, 8.1], "ωB97M-V": [4.0, 7.1, 9.0], "spread": [3.1, 2.4, 2.0]}}}, "fastest_reaction_by_r²SCAN+rVV10_at_400_C": {"equation": "N–H* + SnCl₄ → N–SnCl₃* + HCl", "doubts": ["Some of these results are doubtful; see the notes after them."], "sort": "exchange of its Cl with the face's N–H", "lengths_at_its_top_Å": {"N–H, parting": 2.61, "Sn–Cl, parting": 4.66, "Sn–N, forming": 2.05}, "barrier_eV": {"r²SCAN+rVV10": 0.75, "rev-vdW-DF2": 0.72, "optB88-vdW": 0.76, "HSE06-D3(BJ)": 0.73, "ωB97M-V": 0.74, "spread": "0.04 eV (5%)"}, "top_eV": {"r²SCAN+rVV10": -0.86, "rev-vdW-DF2": -0.66, "optB88-vdW": -0.82, "HSE06-D3(BJ)": -0.98, "ωB97M-V": -0.83, "spread": "0.32 eV (37%)"}, "reaction_energy_with_the_by_product_in_the_gas_eV": {"r²SCAN+rVV10": -0.47, "rev-vdW-DF2": -0.3, "optB88-vdW": -0.4, "HSE06-D3(BJ)": -0.55, "ωB97M-V": -0.45, "spread": "0.25 eV (53%)"}, "desorption_barrier_of_the_by_product_eV": {"r²SCAN+rVV10": 0.41, "rev-vdW-DF2": 0.39, "optB88-vdW": 0.44, "HSE06-D3(BJ)": 0.44, "ωB97M-V": 0.36, "spread": "0.08 eV (20%)"}, "vibrations": "calculated", "log10_prefactor_per_second_at_400_C": 13.5, "notes_on_the_results": {"doubts": ["Its saddle is very loose, or another motion's."]}}, "log10_rate_of_the_fastest_reaction_per_site_per_second": {"rev-vdW-DF2": [3.7, 3.2], "optB88-vdW": [4.0, 3.7], "HSE06-D3(BJ)": [4.0], "ωB97M-V": [3.8]}}}, "comparison": {"about": "These are calculated steps on ideal slabs, and no forecast of whether or where a film grows, even where the methods agree. A rule that we built on such steps called 22 of 50 published cases of selective deposition rightly (44%), where always saying “no selectivity” gets 25. What follows comes from the same states as the rates above. The precursor's uptake is how often an empty site gains it for at least a second. Where the bound molecule stays that long, every collision is assumed to count, less any that a calculated saddle before that state turns back. Otherwise it's the collisions times the chance of its likeliest reaction that leaves its central atom there. It has a range where a product can fall back or carry that atom off, or where the whole molecule, if it ignored its neighbours, would fill most sites but leaves within a second, as the further step that uses that state up takes a second or no time. Where r²SCAN+rVV10 has a by-product leave within that second, its calculated exit is the further step, and gives no range.", "log10_of_the_precursor's_uptake_on_bare Si_over_that_on_Si₃N₄": {"r²SCAN+rVV10": [0.0, 0.0, 0.2], "rev-vdW-DF2": [0.1, 0.4, 0.9], "optB88-vdW": [0.0, 0.1, 0.3], "HSE06-D3(BJ)": [0.0, 0.0, 0.1], "spread": [0.1, 0.4, 0.8]}, "at_400_C": "By r²SCAN+rVV10, on bare Si the precursor is taken up by reacting (SnCl₄ → SnCl₃* + Cl*), at about 10^4 s⁻¹. On bare Si DFT didn't search for a barrier on the way to that path's start, so the rate may be too high. On Si₃N₄ the precursor is taken up by reacting (N–H* + SnCl₄ → N–SnCl₃* + HCl), at about 10^4 s⁻¹. Its calculated uptake is within tenfold on the two by all 4 methods. It's over 1 s⁻¹ on both by all 4 methods."}, "run_times": {"about": "Measured hours of all the calculations that this pair draws on, most of which other records share. A card is a GPU.", "programs": ["dft", "dft", "PET-MAD-S 1.6.0", "simple-dftd3 1.7"], "r²SCAN+rVV10": {"core_hours": 96.48}, "rev-vdW-DF2": {"core_hours": 3.07}, "optB88-vdW": {"core_hours": 4.53}, "HSE06-D3(BJ)": {"core_hours": 10.13}, "ωB97M-V": {"core_hours": 17.88, "card_hours": 0.01}, "searches, and other runs": {"core_hours": 45.96, "card_hours": 0.05}}}